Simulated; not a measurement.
{"formula": "Bi2TiO5", "space_group": "C2/c", "property": "band gap", "method": {"name": "HSE06, without phonons or spin–orbit coupling, but for the values that name the coupling", "program": "dft"}, "notes": ["HSE06's band edges were sought on its k-mesh, at points where the ground state's bands lie at or near their edges, and where its own levels pointed to a narrower gap. So a place that symmetry doesn't fix is usually taken from those bands, and is only rough.", "The change that spin–orbit coupling makes to the gap is from HSE06 made self-consistent with it.", "HSE06's band edges weren't searched for again with the coupling, so its gap with that may really be narrower.", "Coordinates of k are in the reciprocal axes of the conventional cell."], "caution": "The crystal's structure or ground state is in some doubt; see the notes after the results.", "structure": {"cell": {"a": 15.496, "b": 7.075, "c": 11.211, "beta": 122.57}, "sites": [["Bi", "8f", 0.0436, 0.2432, 0.4905], ["Bi", "8f", 0.1399, 0.1186, 0.845], ["Ti", "8f", 0.1855, 0.4034, 0.3132], ["O", "8f", 0.0255, 0.0943, 0.9123], ["O", "8f", 0.0891, 0.5156, 0.1498], ["O", "8f", 0.1258, 0.188, 0.3228], ["O", "8f", 0.1924, 0.1357, 0.6713], ["O", "8f", 0.2101, 0.4428, 0.9583]], "relaxed_in": "r²SCAN", "starting_structure": "a calculated one from the Alexandria database"}, "values": {"band_gap_eV": 4.07, "gap_type": "indirect", "valence_top_at": "zone-boundary point k = (0.5, 0.5, −0.5)", "conduction_bottom_at": "near k = (0.33, 0.33, 0.33)", "least_direct_gap_eV": 4.11, "least_direct_gap_at": "near k = (0.42, 0.4, −0.64)", "band_gap_with_spin_orbit_eV": 3.61, "least_direct_gap_with_spin_orbit_eV": 3.64}, "ground_state": {"method": "r²SCAN", "program": "dft", "energy_above_hull_meV_per_atom": 62, "band_gap_eV": 3.37, "band_gap_with_spin_orbit_eV": 2.92, "magnetic_order": "none"}, "notes_on_the_results": {"notes": ["At their nearest, the two edges' k-points lie 0.22 Å⁻¹ apart.", "The remaining notes are on the crystal's structure and ground state.", "Another structure of this formula, one from the Materials Project in space group Cmc2_1, lies 49 meV per atom below the crystal.", "The ground state's band edges weren't searched for again with spin–orbit coupling, so its gap with that may be too wide."], "on_the_method": {"known_error": "In our tests on 35 oxides of early transition metals to which it gave over 4 eV, HSE06's gap was always wider than the measured one, mostly an edge of absorption, by 1.0 eV on average."}}, "run_times": {"this_property": ["HSE06 single point with band energies, 2 runs (32 atoms, 12 k-points): 33 s (bands at 3 k-points) and 37 s (bands at 6 k-points) on 16 vCPUs (AMD EPYC).", "HSE06+SOC single point with band energies (32 atoms, 12 k-points, bands at 3 k-points): 2.9 min on 32 vCPUs (AMD EPYC).", "Together these used 1.8 vCPU-hours."]}}